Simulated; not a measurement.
{"formula": "FeAgSn4", "space_group": "I4/mcm", "property": "magnetic moments under pressure", "method": {"name": "r²SCAN, from cells of slightly less and more volume with the shape and atoms relaxed, at 0 K", "program": "dft", "known_error": "In our tests of r²SCAN on three strongly magnetic metals, the net moment's fall with pressure was within 12% of the measured one in two of them, but three times too small in YFe₂, and in 29 crystals whose d ln m/d ln V was 1 or more, another meta-GGA found no magnetic order in half, and typically differed by a factor of two in the rest."}, "notes": ["The values leave out spin–orbit coupling.", "The remaining notes are on the crystal's structure and ground state.", "r²SCAN puts the magnetic metals Cr, Fe and Co too low in energy beside many of their compounds, so one that has been made can seem unstable, most of all where that element is among its competing phases. r²SCAN puts grey tin, the reference for Sn, about 0.1 eV per atom too far below white tin, the metal (against the real difference in Mehl et al., arXiv:2010.07168). So a metal's formation energy can be about 0.1 eV too high for each Sn atom, as our fit to measured intermetallics also finds, with a wide scatter. That changes its energy above the hull only where elemental Sn is a competing phase.", "r²SCAN can give a metal moments that are too large, or that the real one lacks, and can choose the wrong order."], "values": {"log_moment_slope_with_log_volume": 1.44, "hydrostatic_bulk_modulus_GPa": 62.8}, "structure": {"cell": {"a": 6.677, "c": 11.676}, "sites": [["Fe", "4a", 0, 0, 0.25], ["Ag", "4c", 0, 0, 0], ["Sn", "16l", 0.1587, 0.6587, 0.1398]], "relaxed_in": "r²SCAN", "starting_structure": "a calculated one from the Alexandria database"}, "ground_state": {"method": "r²SCAN", "program": "dft", "energy_above_hull_meV_per_atom": 176, "magnetic_order": "antiferromagnetic"}, "notes_on_the_results": {"notes": ["With 2% less and more volume (steps of 0.02 in ln V), and the shape and atoms relaxed, in the same magnetic order, the pressure changes by +1.32 and −1.19 GPa, which is a bulk modulus of 62.8 GPa. Each 1% of volume changes a by 0.33% and c by 0.34%.", "The integral of the spin density's size, which is 0.53 μB per atom, changes by −2.98% when squeezed and by +2.78% when stretched, so d ln m/d ln V is 1.44."]}, "run_times": {"this_property": ["r²SCAN relaxation in a fixed cell, 5 runs (24 atoms, 192 k-points, spin-polarised): from 55 s to 80 s (both of those: 2 steps) on 16 vCPUs (Intel Xeon), summing to 6.0 min."]}}